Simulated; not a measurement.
{"formula": "SmIr2Ge2", "space_group": "P4/nmm", "property": "Bader charges", "method": {"name": "r²SCAN, with Bader's analysis of the density", "program": "our DFT code", "known_error": "In our tests on ten compounds of lanthanides with 4f in the core, our DFT code's charge on the lanthanide was 0.03 to 0.08 e higher than VASP's, and no other element's differed by more."}, "notes": ["Sites are numbered by element in the order of the structure's list, and are given only where an element's atoms differ by 0.05 e or more.", "A Bader charge is not an oxidation state: in a salt it's usually smaller, and in an alloy it also counts how the atoms share the space.", "Our own script averages the atoms' charges, and gives any maximum of the density on a bond between two like atoms of a non-metal or metalloid to those atoms.", "Electrons between the atoms, as in an electride, count as an atom's unless the density has a maximum there.", "The values leave out spin–orbit coupling.", "The remaining notes are on the crystal's structure and ground state.", "Sm is calculated as trivalent, with its 4f electrons held in the core, so their moment and levels are left out. Its PAW file is pslibrary's, regenerated with an added f projector that was set by agreement with VASP.", "The ground state's values with spin–orbit coupling are our DFT code's without it, plus the changes that VASP finds in r²SCAN, since our DFT code can't add it with our PAW files that hold 4f electrons in the core."], "values": {"mean_charges_e": {"Sm": 1.7, "Ir": -1.15, "Ge": 0.3}, "charges_of_unlike_sites_e": {"Ir1": -0.89, "Ir2": -1.41}, "mean_basin_volumes_Å3": {"Sm": 17.6, "Ir": 21.9, "Ge": 14.3}}, "structure": {"origin_choice": 2, "cell": {"a": 4.233, "c": 10.055}, "sites": [["Sm", "2c", 0.25, 0.25, 0.2545], ["Ir", "2a", 0.75, 0.25, 0], ["Ir", "2c", 0.25, 0.25, 0.6277], ["Ge", "2b", 0.75, 0.25, 0.5], ["Ge", "2c", 0.25, 0.25, 0.8686]], "relaxed_in": "r²SCAN", "starting_structure": "a calculated one from the Materials Project"}, "ground_state": {"method": "r²SCAN", "program": "our DFT code", "energy_above_hull_meV_per_atom": 0, "magnetic_order_without_4f_moments": "none"}, "run_times": {"this_property": ["Our DFT code, r²SCAN single point with Bader charges (10 atoms, 486 k-points): 22 s on 4 vCPUs (AMD EPYC)."]}}